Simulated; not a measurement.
{"formula": "MgSnF4", "space_group": "P-1", "property": "Seebeck coefficient against doping and temperature", "of": {"carriers": "electrons"}, "method": {"name": "Boltzmann equation at a constant relaxation time, on HSE06's bands with spin–orbit coupling, as our own script fitted them to its levels and r²SCAN's", "program": "The DFT code and BoltzTraP2 26.3.1", "known_error": "In our only tests with gaps over 1 eV in r²SCAN, on three oxides and TiCoSb, whose gaps reach 2.2 eV, it fell short of all 14 measured coefficients, typically by a third."}, "notes": ["BoltzTraP2 interpolated the bands from 420 k-points that symmetry leaves distinct, and misses further points near the edges by about 1 meV.", "Each mass is that of one parabolic band with as many electrons and the same conductivity or Seebeck coefficient.", "While one sign of carrier conducts, the coefficient depends on how the relaxation time changes with energy, and not on its length. The second set of values has scattering in proportion to the density of states, which in doped crystals missed measurements by more, nearly always falling short, and sometimes had the wrong sign.", "Doping only moves the Fermi level in the static crystal's bands, which is crude at 10²¹ per cm³. Phonon drag and polarons are left out, and whether the crystal can be so doped or so heated isn't calculated.", "The remaining notes are on the crystal's structure and ground state.", "The gap of a halide in r²SCAN is typically 25 to 35% too narrow, by our tests."], "caution": "Some of these results are doubtful; see the notes after them.", "structure": {"cell": {"a": 4.967, "b": 5.423, "c": 6.6, "alpha": 73.39, "beta": 71.06, "gamma": 89.87}, "sites": [["Mg", "1a", 0, 0, 0], ["Mg", "1e", 0.5, 0.5, 0], ["Sn", "2i", 0.231, 0.7337, 0.5722], ["F", "2i", 0.0183, 0.9669, 0.3066], ["F", "2i", 0.1864, 0.4475, 0.298], ["F", "2i", 0.2425, 0.3382, 0.8856], ["F", "2i", 0.3367, 0.8193, 0.8846]], "relaxed_in": "r²SCAN", "starting_structure": "a calculated one from the Alexandria database"}, "values": {"net_doping_per_cm3": [1e+18, 1e+19, 1e+20, 1e+21], "seebeck_coefficient_microvolt_per_K": {"300 K": [-655, -458, -266, -104], "600 K": [-744, -546, -348, -160], "900 K": [-781, -583, -385, -189]}, "seebeck_coefficient_with_scattering_by_density_of_states_microvolt_per_K": {"300 K": [-579, -382, -195, -65], "600 K": [-692, -494, -300, -134], "900 K": [-754, -556, -359, -177]}, "seebeck_coefficient_by_axis_microvolt_per_K": {"best conducting": {"300 K": [-660, -462, -270, -110], "600 K": [-750, -552, -355, -165], "900 K": [-785, -587, -389, -192]}, "second": {"300 K": [-644, -446, -254, -85], "600 K": [-724, -526, -328, -139], "900 K": [-766, -567, -370, -176]}, "third": {"300 K": [-646, -449, -259, -96], "600 K": [-732, -534, -337, -147], "900 K": [-782, -583, -386, -195]}}, "conductivity_over_relaxation_time_1e18_per_ohm_m_s": {"300 K": [0.023, 0.23, 2.3, 21], "600 K": [0.02, 0.2, 2.0, 18], "900 K": [0.018, 0.18, 1.8, 17]}, "conductivity_over_relaxation_time_by_axis_1e18_per_ohm_m_s": {"best conducting": {"300 K": [0.049, 0.49, 4.9, 46], "600 K": [0.045, 0.45, 4.4, 42], "900 K": [0.041, 0.41, 4.0, 38]}, "second": {"300 K": [0.018, 0.18, 1.7, 14], "600 K": [0.013, 0.13, 1.3, 11], "900 K": [0.011, 0.11, 1.1, 9.5]}, "third": {"300 K": [0.0028, 0.028, 0.27, 2.4], "600 K": [0.0022, 0.022, 0.22, 1.9], "900 K": [0.0019, 0.019, 0.19, 1.7]}}, "fermi_level_above_the_conduction_band_bottom_eV": {"300 K": [-0.13, -0.07, 0.0, 0.09], "600 K": [-0.32, -0.2, -0.08, 0.07], "900 K": [-0.53, -0.35, -0.17, 0.03]}, "conductivity_mass_in_electron_masses": {"300 K": [1.2, 1.2, 1.2, 1.4], "600 K": [1.4, 1.4, 1.4, 1.5], "900 K": [1.6, 1.6, 1.6, 1.7]}, "seebeck_mass_in_electron_masses": {"300 K": [3.5, 3.5, 3.6, 3.8], "600 K": [3.5, 3.5, 3.5, 3.3], "900 K": [3.1, 3.1, 3.1, 2.9]}, "highest_power_factor_over_relaxation_time_1e10_W_per_m_K2_s": {"300 K": 24, "600 K": 47, "900 K": 59}, "doping_at_that_power_factor_per_cm3": {"300 K": 6e+20, "600 K": 9e+20, "900 K": 1e+21}, "seebeck_coefficient_at_that_power_factor_microvolt_per_K": {"300 K": -140, "600 K": -172, "900 K": -189}, "gap_of_these_bands_eV": 4.64}, "ground_state": {"method": "r²SCAN", "program": "dft", "energy_above_hull_meV_per_atom": 27, "magnetic_order": "none"}, "notes_on_the_results": {"notes": ["The bands are r²SCAN's, corrected by a fit to HSE06's own levels at 49 k-points. Near the edges the fit misses a point that is left out of it by about 1 meV, on average.", "The bands have a gap of 4.64 eV, against a gap of 4.02 eV in r²SCAN with spin–orbit coupling.", "Within 0.3 eV of their bottom, the conduction bands have minima at a point near k = (−0.42, 0.31, 0.32) (2 valleys), at a point near k = (−0.05, 0.1, 0.48) (2 valleys, 0.06 eV higher) and at the zone-boundary point k = (0, 0, 0.5) (one valley, 0.17 eV higher). Here k is in the reciprocal axes of the conventional cell. Valleys with a barrier of under 15 meV between them count as one.", "The values without an axis are for grains of all orientations side by side. In so low a symmetry the axes are the conductivity's principal ones, which are found anew at each doping and temperature. It can conduct under 5% as well along the third as it does at best, so the coefficient there is of little use.", "The highest power factor is sought among the dopings of 10¹⁷ to 10²¹ per cm³ that give the coefficient the carriers' own sign, and leave the Fermi level within 0.5 eV of the gap. At 900 K it is still rising at one of those limits.", "The remaining notes are on the crystal's structure and ground state.", "Learned potentials relaxed some other structures of this formula and put them higher, and DFT didn't calculate them, so one may still be lower."]}, "run_times": {"this_property": ["r²SCAN+SOC single point with band energies, 7 runs (12 atoms, 60 k-points): from 6 s (bands at 19 k-points) to 30 s (bands at 104 k-points) on 16 vCPUs, summing to 1.8 min.", "Gaussian-process model of a hybrid's correction to the bands, 3 runs: 1 s each on 4 vCPUs (AMD EPYC), summing to 3 s.", "HSE06+SOC single point with band energies, 2 runs (12 atoms, 36 k-points, light settings): 55 s (bands at 18 k-points) and 60 s (bands at 12 k-points) on 16 vCPUs (AMD EPYC).", "BoltzTraP2, band interpolation and Boltzmann transport (12 atoms, 4 bands, 420 irreducible k-points): 9 s on 4 vCPUs (AMD EPYC).", "BoltzTraP2, band interpolation and search for valleys (12 atoms, 4 bands, 420 irreducible k-points): 7 s on 4 vCPUs (AMD EPYC).", "Together these used 60 vCPU-minutes."]}}